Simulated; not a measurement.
{"material": "amorphous SiO₂/largely crystalline HfO₂ with an oxide layer of 75% Sn and 25% C", "family": "dipole layers between amorphous silica and largely crystalline hafnia", "design": {"dopant": "C", "codopant": "Sn", "share": 75}, "added_cations_1e14_per_cm2": {"C": 1.81, "Sn": 5.44}, "method": "Learned potentials made this structure. NEP89 quenched the two films, and PET-MAD relaxed them, and then, with every mass set to 25 u, melted the middle of the stack at 5000 K, held it at 3200 K for 4.5 ps, cooled it to 1400 K in 9 ps and then to 100 K, and relaxed it. r²SCAN at 500 eV (PAW, Γ point, dipole correction) then relaxed it for up to 12 steps, towards 0.12 eV/Å. Atoms tagged 0 stayed where the potentials put them, and those tagged 2 moved as one body. The undoped stacks' and crystalline oxides' values were calculated beforehand in the DFT code, with the same PAW files. A threshold shift is the vacuum step of a blank, which is the same stack with a layer of HfO₂, less this stack's. In trials with C alone, no chain of bonds joined the silica to the hafnia in 12 of 16 cells. The shift of such a cell is that of two separate faces with the oxide between them, and not of a bonded gate stack. About half of the carbon was free CO₂.", "check_against_measurements": "This method missed its check: for six elements, differences between mean shifts were 0.32 V off, where 0.25 was allowed and predicting no change gives 0.44. That supports a large change's direction, and not its size. The other quantities are unchecked. No measured shift was compared for C. No measured shift was compared for Sn.", "limits": "There is no silicon channel, gate metal or fixed charge, and the layer was put at the interface by hand. The potentials have no explicit long-range electrostatics. PET-MAD's energies favour large dipoles more than r²SCAN's do, so it probably exaggerates differences between layers. The slab's free faces can set its gap. The melt's height is fixed by an assumed volume for each oxide, which the added thickness mostly repeats.", "note": "This is one small glass. Its step scatters from glass to glass by 0.6 to 1.2 V, depending on the layer, so only the mean of many is a prediction. A state's shares are as the DFT code divides it among the atoms, and another division would give other shares.", "zero_of_the_shifts": "The blank only adds HfO₂ to HfO₂, which should shift nothing, yet its vacuum step lies 0.26 ± 0.05 V from that of the stack with no layer, for an unknown cause. So the zero of these shifts is unsure by about that much, and those from the blank were mostly more negative than the measured ones. This layer's mean shift is negative from the blank and positive from the stack with no layer, so the calculation doesn't show which way it moves a threshold.", "threshold_shift_of_all_cells_V": {"mean": -0.036, "standard_error": 0.083, "cells": 109, "mean_from_the_stack_with_no_layer": 0.243}, "r2SCAN": {"vacuum_step_hafnia_less_silica_eV": -3.068, "slab_gap_eV": 1.936, "highest_filled_state_shares": {"O": 0.94, "Si": 0.04, "Hf": 0.0, "Sn": 0.02, "C": 0.0}, "lowest_empty_state_shares": {"O": 0.56, "Si": 0.01, "Hf": 0.13, "Sn": 0.29, "C": 0.01}, "threshold_shift_V": 2.102, "largest_force_left_eV_per_angstrom": 0.106, "dopants": {"C": {"effective_coordination_number": 1.99, "oxygen_bond_angstrom": 1.162, "share_of_its_oxygens_on_Si": 0.0, "share_of_its_oxygens_on_Hf": 0.0}, "Sn": {"effective_coordination_number": 5.11, "oxygen_bond_angstrom": 2.034, "share_of_its_oxygens_on_Si": 0.4, "share_of_its_oxygens_on_Hf": 0.6}}, "Si_O_Si_bridges": 41, "oxygens_on_one_Si": 14, "O_O_bonds": 0}, "HSE06_on_that_structure": {"vacuum_step_hafnia_less_silica_eV": -3.199, "slab_gap_eV": 3.043}, "structure_from_the_learned_potentials": {"cell_angstrom": [10.5, 10.5, 29.0], "elements": "O Si Si Si O O O Si O O O O O O O Si O O Si Si O O Si O O Si O O Si O Si O Si O Si O O O Si O O O O O Si Si O O O Si O O O O Si O O Si O O O O O Si O Si O Si Si Si O O O O Hf O O O Hf Hf O Hf O Hf Hf O O Hf O O O O Hf O O O O Hf Hf O O O Hf O O Hf O O O O Hf O Hf Hf O O Hf Hf Hf O O O O O O O O O Hf O O Hf Hf Hf Hf O O O O Hf O O O O O O O Sn O O O Sn O Sn O O Sn O O Sn C O O O Sn O C O", "tags": "000101011001010100111011011100010111100000010000100101010111101011000101121212111112222212121112122222221121222112121211212212111121221211222111111111111111111111111111", "positions_angstrom": [[7.743, 0.365, 5.342], [9.655, 6.299, 7.961], [7.18, 1.645, 6.217], [8.979, 4.76, 13.205], [1.966, 5.513, 5.544], [2.883, 3.954, 9.557], [10.245, 7.582, 7.176], [1.716, 8.76, 9.941], [4.564, 2.911, 11.411], [6.762, 8.245, 5.148], [7.498, 1.3, 7.795], [1.03, 10.105, 10.586], [8.402, 5.485, 7.31], [5.469, 8.031, 11.38], [0.429, 5.288, 7.882], [6.348, 0.167, 15.229], [3.124, 0.401, 6.569], [3.268, 7.054, 7.306], [8.837, 9.316, 16.144], [3.424, 4.087, 11.099], [4.795, 6.58, 9.398], [9.973, 4.476, 5.591], [4.268, 7.102, 10.806], [3.946, 7.647, 16.882], [5.882, 6.712, 7.135], [0.856, 2.844, 12.285], [10.041, 3.643, 12.706], [7.12, 9.841, 9.822], [1.796, 0.036, 7.438], [5.55, 1.588, 6.018], [4.544, 6.226, 7.893], [9.385, 7.772, 15.849], [3.195, 3.532, 7.985], [8.922, 6.679, 9.372], [2.35, 0.818, 14.027], [7.545, 4.074, 13.659], [1.132, 1.736, 13.473], [1.057, 1.199, 8.333], [6.973, 10.341, 8.344], [4.412, 6.795, 5.008], [4.245, 4.676, 7.511], [9.366, 8.758, 5.156], [4.045, 2.17, 8.094], [3.014, 8.112, 10.692], [7.913, 9.271, 5.737], [8.308, 4.665, 5.913], [7.144, 5.593, 5.109], [2.264, 9.379, 8.484], [3.903, 5.626, 11.505], [2.872, 6.86, 5.729], [5.365, 10.351, 7.986], [0.564, 7.674, 10.079], [7.734, 9.245, 7.386], [3.053, 1.088, 10.455], [6.051, 6.814, 5.523], [0.61, 2.153, 10.832], [7.751, 3.126, 5.887], [6.464, 9.336, 11.228], [7.604, 9.636, 15.164], [2.133, 9.67, 13.92], [10.124, 10.131, 15.599], [1.903, 3.441, 6.973], [8.718, 5.853, 12.088], [0.908, 4.65, 6.45], [2.166, 3.79, 12.097], [4.235, 1.28, 11.589], [0.64, 10.018, 6.467], [0.274, 8.526, 5.976], [4.538, 0.976, 7.136], [1.453, 1.058, 9.999], [1.712, 7.989, 5.338], [5.067, 9.71, 15.07], [8.46, 9.393, 17.753], [2.114, 5.875, 22.17], [9.944, 9.349, 19.837], [10.087, 2.379, 21.964], [8.744, 4.205, 20.054], [2.115, 9.375, 22.173], [4.548, 2.402, 19.918], [4.544, 5.831, 19.925], [3.899, 7.013, 14.031], [9.954, 5.938, 19.816], [0.708, 4.17, 20.294], [3.58, 9.374, 23.571], [6.245, 0.631, 22.469], [7.36, 2.382, 22.171], [4.832, 5.88, 21.987], [6.245, 7.629, 22.469], [3.18, 2.42, 18.354], [4.875, 0.628, 23.943], [0.705, 7.589, 20.293], [7.69, 4.131, 23.988], [6.476, 3.232, 15.006], [5.973, 4.195, 20.355], [3.413, 4.165, 20.234], [7.357, 9.38, 22.174], [6.567, 0.992, 16.617], [3.58, 2.373, 23.571], [8.837, 2.379, 23.552], [10.129, 7.629, 23.918], [7.689, 0.632, 23.986], [10.086, 5.878, 21.964], [3.579, 5.874, 23.569], [4.832, 9.379, 21.988], [3.408, 5.449, 17.995], [9.812, 2.359, 19.834], [2.432, 7.623, 23.987], [8.674, 7.719, 19.883], [2.432, 4.124, 23.987], [4.876, 7.625, 23.944], [1.0, 0.624, 22.452], [5.936, 2.512, 18.505], [2.064, 7.624, 18.121], [1.0, 4.124, 22.449], [0.729, 0.666, 20.277], [2.432, 0.624, 23.992], [7.298, 4.056, 18.658], [8.837, 5.878, 23.551], [7.134, 7.65, 18.575], [0.695, 2.459, 18.336], [10.13, 4.126, 23.92], [5.937, 7.58, 20.294], [10.128, 0.629, 23.919], [4.876, 4.128, 23.945], [3.431, 7.627, 19.676], [4.833, 2.381, 21.988], [5.925, 0.648, 20.284], [7.857, 8.79, 11.897], [4.56, 9.398, 19.816], [6.748, 7.032, 16.405], [2.115, 2.373, 22.173], [7.124, 0.74, 18.546], [1.0, 7.625, 22.449], [8.836, 9.378, 23.551], [1.988, 0.734, 18.627], [7.359, 5.879, 22.172], [4.926, 4.454, 15.366], [6.684, 4.184, 9.656], [7.69, 7.629, 23.986], [6.245, 4.13, 22.47], [10.085, 9.379, 21.964], [3.394, 0.592, 20.1], [5.941, 5.817, 18.409], [1.702, 8.153, 16.057], [9.568, 5.32, 14.643], [8.58, 5.936, 18.126], [8.719, 0.478, 19.913], [3.349, 9.418, 15.888], [6.325, 1.424, 14.204], [0.033, 7.885, 12.817], [2.647, 0.856, 15.653], [8.444, 5.972, 16.071], [1.961, 5.744, 14.093], [2.014, 4.077, 18.691], [7.725, 2.445, 10.78], [0.897, 5.878, 18.296], [9.344, 7.512, 11.173], [3.622, 1.162, 13.095], [8.42, 2.366, 18.356], [0.448, 8.659, 14.493], [7.206, 3.317, 10.218], [6.036, 9.359, 18.453], [5.458, 0.178, 11.522], [0.852, 9.352, 18.398], [4.937, 5.987, 16.566], [3.302, 9.758, 17.964], [2.926, 6.355, 14.023], [7.46, 4.178, 16.52]]}, "structure_after_r2SCAN": {"cell_angstrom": [10.5, 10.5, 29.0], "elements": "O Si Si Si O O O Si O O O O O O O Si O O Si Si O O Si O O Si O O Si O Si O Si O Si O O O Si O O O O O Si Si O O O Si O O O O Si O O Si O O O O O Si O Si O Si Si Si O O O O Hf O O O Hf Hf O Hf O Hf Hf O O Hf O O O O Hf O O O O Hf Hf O O O Hf O O Hf O O O O Hf O Hf Hf O O Hf Hf Hf O O O O O O O O O Hf O O Hf Hf Hf Hf O O O O Hf O O O O O O O Sn O O O Sn O Sn O O Sn O O Sn C O O O Sn O C O", "tags": "000101011001010100111011011100010111100000010000100101010111101011000101121212111112222212121112122222221121222112121211212212111121221211222111111111111111111111111111", "positions_angstrom": [[7.743, 0.365, 5.342], [9.655, 6.299, 7.961], [7.18, 1.645, 6.217], [8.95, 4.906, 13.026], [1.966, 5.513, 5.544], [2.869, 3.994, 9.538], [10.245, 7.582, 7.176], [1.704, 8.787, 9.927], [4.59, 2.989, 11.354], [6.762, 8.245, 5.148], [7.498, 1.3, 7.795], [1.05, 10.14, 10.599], [8.402, 5.485, 7.31], [5.445, 8.079, 11.381], [0.429, 5.288, 7.882], [6.275, 0.537, 14.755], [3.124, 0.401, 6.569], [3.268, 7.054, 7.306], [8.754, 9.67, 15.706], [3.434, 4.144, 11.056], [4.788, 6.606, 9.397], [9.973, 4.476, 5.591], [4.256, 7.145, 10.788], [4.008, 8.005, 16.599], [5.882, 6.712, 7.135], [0.813, 2.975, 12.144], [10.032, 3.855, 12.483], [7.102, 9.888, 9.837], [1.796, 0.036, 7.438], [5.55, 1.588, 6.018], [4.544, 6.226, 7.893], [9.239, 8.093, 15.487], [3.195, 3.532, 7.985], [8.871, 6.708, 9.333], [2.232, 1.054, 13.926], [7.541, 4.202, 13.471], [0.991, 1.909, 13.387], [1.057, 1.199, 8.333], [6.973, 10.341, 8.344], [4.412, 6.795, 5.008], [4.245, 4.676, 7.511], [9.366, 8.758, 5.156], [4.045, 2.17, 8.094], [2.974, 8.12, 10.713], [7.913, 9.271, 5.737], [8.308, 4.665, 5.913], [7.144, 5.593, 5.109], [2.264, 9.379, 8.484], [3.899, 5.676, 11.505], [2.872, 6.86, 5.729], [5.365, 10.351, 7.986], [0.525, 7.73, 9.981], [7.734, 9.245, 7.386], [3.038, 1.156, 10.458], [6.051, 6.814, 5.523], [0.587, 2.208, 10.745], [7.751, 3.126, 5.887], [6.425, 9.393, 11.228], [7.538, 10.029, 14.734], [2.132, 9.891, 13.757], [10.087, 10.408, 15.182], [1.903, 3.441, 6.973], [8.593, 6.053, 12.01], [0.908, 4.65, 6.45], [2.174, 3.84, 12.042], [4.224, 1.375, 11.575], [0.64, 10.018, 6.467], [0.274, 8.526, 5.976], [4.538, 0.976, 7.136], [1.452, 1.085, 9.977], [1.712, 7.989, 5.338], [5.004, 10.071, 14.809], [8.344, 9.82, 17.3], [1.931, 6.29, 21.652], [9.759, 9.778, 19.294], [9.904, 2.794, 21.445], [8.582, 4.607, 19.602], [1.932, 9.79, 21.655], [4.361, 2.797, 19.402], [4.353, 6.224, 19.419], [3.775, 7.133, 13.895], [9.745, 6.331, 19.316], [0.542, 4.549, 19.79], [3.398, 9.789, 23.052], [6.062, 1.046, 21.95], [7.177, 2.797, 21.653], [4.649, 6.295, 21.468], [6.062, 8.044, 21.95], [3.024, 2.845, 17.823], [4.692, 1.043, 23.425], [0.554, 8.0, 19.738], [7.508, 4.546, 23.469], [6.316, 3.416, 14.71], [5.783, 4.587, 19.862], [3.227, 4.56, 19.729], [7.174, 9.795, 21.655], [6.547, 1.539, 16.049], [3.397, 2.788, 23.052], [8.654, 2.794, 23.033], [9.947, 8.044, 23.4], [7.506, 1.047, 23.468], [9.903, 6.293, 21.445], [3.396, 6.289, 23.05], [4.649, 9.794, 21.469], [3.182, 5.869, 17.514], [9.681, 2.766, 19.318], [2.249, 8.038, 23.468], [8.501, 8.136, 19.369], [2.25, 4.539, 23.468], [4.693, 8.04, 23.425], [0.818, 1.039, 21.933], [5.771, 2.888, 18.009], [1.854, 7.98, 17.818], [0.818, 4.539, 21.93], [0.571, 1.085, 19.719], [2.249, 1.039, 23.473], [7.125, 4.454, 18.219], [8.654, 6.293, 23.032], [6.951, 8.054, 18.053], [0.534, 2.87, 17.79], [9.948, 4.541, 23.401], [5.78, 7.995, 19.763], [9.945, 1.044, 23.401], [4.693, 4.543, 23.426], [3.258, 7.996, 19.318], [4.65, 2.796, 21.469], [5.76, 1.05, 19.789], [7.831, 8.876, 11.906], [4.411, 9.797, 19.309], [6.611, 7.365, 15.894], [1.932, 2.788, 21.654], [6.985, 1.16, 18.065], [0.817, 8.04, 21.93], [8.653, 9.793, 23.033], [1.854, 1.123, 18.014], [7.176, 6.294, 21.653], [4.77, 4.687, 15.009], [6.61, 4.14, 9.385], [7.508, 8.044, 23.467], [6.062, 4.545, 21.951], [9.903, 9.794, 21.445], [3.234, 1.013, 19.546], [5.763, 6.188, 17.926], [1.658, 8.29, 15.754], [9.563, 5.477, 14.462], [8.383, 6.318, 17.685], [8.54, 0.898, 19.435], [3.306, 9.605, 15.578], [6.196, 1.71, 13.663], [0.078, 7.983, 12.609], [2.449, 1.04, 15.576], [8.284, 6.288, 15.637], [1.827, 5.876, 13.754], [1.829, 4.47, 18.171], [7.737, 2.565, 10.669], [0.677, 6.24, 17.828], [9.286, 7.633, 11.043], [3.545, 1.4, 13.073], [8.27, 2.783, 17.886], [0.418, 8.848, 14.235], [7.176, 3.354, 10.025], [5.9, 9.808, 17.932], [5.388, 0.206, 11.532], [0.667, 9.761, 17.874], [4.809, 6.307, 16.074], [3.142, 10.013, 17.611], [2.805, 6.473, 13.77], [7.26, 4.562, 16.143]]}, "run_times": ["melt and quench of 2 cells with the learned potential PET-MAD, 64 runs (168 atoms): 2,251 to 5,944 s each on 4 vCPUs (AMD EPYC, Intel Xeon).", "r²SCAN relaxation, 119 runs (168 atoms): 182 to 920 s each on 16 vCPUs (AMD EPYC, Intel Xeon).", "HSE06 single point, 4 runs (168 atoms): 528 to 928 s each on 16 vCPUs (AMD EPYC, Intel Xeon)."]}